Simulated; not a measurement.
{"formula": "PdPt4S8", "space_group": "R-3m", "property": "band gap", "method": {"name": "HSE06, without phonons or spin–orbit coupling, but for the values that name the coupling", "program": "dft", "known_error": "In our tests HSE06 closed several narrow gaps, of up to 0.3 eV, and an optical one of 0.75 eV. A zero can also be false where the real crystal has a lower symmetry."}, "notes": ["The calculation keeps the crystal's symmetry, so it could miss a gap that needs orbitals or charges to order, or atoms to pair."], "structure": {"cell": {"a": 7.091, "c": 17.596}, "sites": [["Pd", "3a", 0, 0, 0], ["Pt", "3b", 0, 0, 0.5], ["Pt", "9d", 0.5, 0, 0.5], ["S", "6c", 0, 0, 0.2375], ["S", "18h", 0.1608, 0.8392, 0.0943]], "relaxed_in": "r²SCAN", "starting_structure": "a calculated one from the Alexandria database"}, "values": {"band_gap_eV": 0.0, "band_gap_with_spin_orbit_eV": 0.0}, "ground_state": {"method": "r²SCAN", "program": "dft", "energy_above_hull_meV_per_atom": 89, "band_gap_eV": 0.0, "band_gap_with_spin_orbit_eV": 0.0, "magnetic_order": "none"}, "notes_on_the_results": {"notes": ["When HSE06 is made self-consistent with spin–orbit coupling, there is still no gap."]}, "run_times": {"this_property": ["HSE06 single point with band energies (13 atoms, 4×4×4 k-mesh, bands at 2 k-points): 34 s on 16 vCPUs (AMD EPYC).", "HSE06 single point (13 atoms, 4×4×4 k-mesh): 17 s on 16 vCPUs (AMD EPYC).", "r²SCAN+SOC single point with band energies (13 atoms, 5×5×5 k-mesh, with a search for the band edges over many further k-points): 33 s on 16 vCPUs (AMD EPYC).", "HSE06+SOC single point with band energies (13 atoms, 4×4×4 k-mesh, bands at 2 k-points): 3.6 min on 32 vCPUs (AMD EPYC).", "Together these used 2.3 vCPU-hours."]}}